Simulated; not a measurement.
{"material": "ZrPt₃ on β-Ga₂O₃(001)", "family": "contacts to zinc oxide and gallium oxide", "design": {"semiconductor": "beta-Ga2O3", "face": "(001)", "contact": "ZrPt3"}, "name": "ZrPt₃ on β-Ga₂O₃(001)", "semiconductor": "beta-Ga2O3", "semiconductor_face": "(001)", "contact": "ZrPt3", "contact_structure": "relaxed from COD 1522858", "contact_space_group": "Pm-3m", "spin": "none, so any magnetic order is left out", "terminating_element": null, "segregated_element": null, "method": "Periodic cells of alternating semiconductor and contact, each with two interfaces and its own orientation of the contact, which takes the strain. The learned potential PET-MAD chose each cell's endings and arrangement. The DFT code then relaxed all but the semiconductor's middle in r²SCAN (PAW, 480 eV). A barrier joins r²SCAN's Fermi level to the bulk's HSE06 band edges through the electrostatic potential in that middle. It and the interface energy are means of the cell's two interfaces. The interface energy is against the bulk semiconductor and the strained contact, whose strain energy is the learned potential's, at the chemical potentials given, which are in the middle of any range that is left free, and against the pure element for any added atoms. That with no reservoir has each cell at the potentials that favour it least, of those that the two crystals allow. A relaxation has settled once its forces are under 0.12 eV/Å and the next step promises under 0.03 eV, or once they are under 0.35 eV/Å and two steps have gained under 0.03 eV.", "check_against_measurements": {"summary": "This method failed its comparison with measurements on such contacts. Against published electron barriers of 28 contacts on ZnO and β-Ga₂O₃, it was 0.57 eV off (root mean square), and 0.28 eV too low on average. The difference between two contacts was 0.75 eV off, which is worse than the 0.25 eV of predicting none, as it makes barriers vary with the metal far more than measured ones do. Compounds and interface energies are unchecked. That comparison came before the search was made to favour stoichiometric faces, and a rerun of most of its cases was still worse than predicting none. The calculated gaps of ZnO and β-Ga₂O₃ are only 2.50 and 4.19 eV, against a measured 3.35 (as quoted in Allen's thesis, University of Canterbury, 2008) and 4.88 (as quoted by Mock et al., Physical Review B 96, 245205, 2017), so hole barriers are probably too low. So these values are this method's, and aren't known to be a real contact's.", "properties": {}}, "notes": ["with one cell, the barrier is that of the arrangement found, and another search could give a different one", "every interface is clean and at 0 K; the search lets the outer 3 to 4 Å of each crystal mix, which for a reactive metal can take up most or all of the contact, as that may be only 11 Å thick", "the search is short and can miss the lowest arrangement, and the barriers have no image lowering or band bending", "the k-mesh is shifted to leave out the zone's centre, so states at a band's very edge aren't sampled; a negative barrier means that the Fermi level lies in the band, and its size is rough", "in choosing the cells, any more or less O than a stoichiometric face has was priced at whichever end of the semiconductor's range of chemical potentials favours it least"], "caution": "Some of these results are doubtful; see the notes after them.", "electron_barrier_eV": 0.38, "hole_barrier_eV": 3.81, "hse06_band_gap_eV": 4.19, "interface_energy_J_per_m2": 1.44, "interface_energy_with_no_reservoir_J_per_m2": 2.32, "values_are": "means over the cells", "cells_without_a_result": 0, "barrier_standard_error_eV": 0.56, "barrier_standard_error_is": "from the difference between a cell's two interfaces", "chemical_potentials_against_the_elements_eV": {"Ga": -2.61, "O": -1.74, "Zr": -2.22, "Pt": -0.74}, "cells": [{"contact_face": "(110)", "contact_strains_percent": [6.8, 1.6], "area_angstrom2": 74.5, "formula": "Ga64O96Pt37Zr16", "electron_barrier_eV": 0.38, "hole_barrier_eV": 3.81, "interface_energy_J_per_m2": 1.44, "rough_electron_barriers_at_the_semiconductors_upper_and_lower_faces_from_the_field_in_its_middle_eV": [-0.18, 0.93], "k_mesh": [4, 2, 1], "largest_force_eV_per_angstrom": 0.096, "relaxation_settled": true, "thickest_mixed_layer_angstrom": 0.0, "contact_atoms": 53, "contact_atoms_over_3.6_angstrom_from_the_semiconductors": 32, "structure_from_the_learned_potential": {"lattice_angstrom": [[-6.077, 0.0, 0.0], [0.0, -12.256, 0.0], [2.766, -4.342, 36.074]], "species": ["Pt", "Zr", "Zr", "Pt", "Pt", "Zr", "Pt", "Pt", "Pt", "Pt", "Pt", "Pt", "Zr", "Pt", "Zr", "Ga", "Zr", "Ga", "O", "O", "O", "O", "O", "Ga", "Ga", "O", "O", "O", "Ga", "Ga", "Ga", "Ga", "O", "O", "O", "O", "O", "O", "O", "O", "Ga", "Ga", "Ga", "Ga", "O", "O", "O", "O", "Ga", "Ga", "Ga", "Ga", "O", "O", "O", "O", "O", "O", "O", "O", "Ga", "Ga", "Ga", "Ga", "O", "O", "O", "O", "Ga", "Ga", "Ga", "Ga", "O", "O", "O", "O", "O", "O", "O", "O", "Ga", "Ga", "Ga", "Ga", "O", "O", "O", "O", "Ga", "Ga", "Ga", "Ga", "O", "O", "O", "O", "O", "O", "O", "O", "Ga", "Ga", "Ga", "Ga", "O", "O", "O", "O", "Ga", "Ga", "Ga", "Ga", "O", "O", "O", "O", "O", "O", "O", "O", "Ga", "Ga", "Ga", "Ga", "O", "O", "O", "O", "Ga", "Ga", "Ga", "Ga", "O", "O", "O", "O", "O", "O", "O", "O", "Ga", "Ga", "Ga", "Ga", "O", "O", "O", "O", "Ga", "Ga", "Ga", "Ga", "O", "O", "O", "O", "O", "O", "O", "O", "Ga", "Ga", "Ga", "Ga", "O", "O", "Ga", "O", "Ga", "Ga", "O", "O", "O", "O", "O", "Ga", "Zr", "Zr", "Pt", "Zr", "Zr", "Pt", "Pt", "Pt", "Pt", "Pt", "Pt", "Pt", "Pt", "Zr", "Pt", "Pt", "Pt", "Zr", "Zr", "Pt", "Pt", "Pt", "Pt", "Pt", "Pt", "Pt", "Pt", "Pt", "Zr", "Zr", "Zr", "Pt", "Pt", "Pt", "Pt", "Pt", "Pt"], "cartesian_positions_angstrom": [[-0.169, -7.285, -14.929], [-3.212, -7.369, -14.782], [-3.248, -3.157, -14.796], [-0.245, -11.372, -14.682], [-0.262, -3.194, -14.75], [-3.217, -11.434, -14.555], [-4.744, -5.202, -13.576], [-1.639, -5.287, -13.546], [-4.915, -1.218, -13.4], [-4.77, -9.307, -13.33], [-1.544, -9.306, -13.293], [-2.067, -1.543, -13.065], [-0.044, -7.04, -12.213], [-3.126, -7.4, -12.045], [-6.087, -11.396, -11.932], [-3.103, -4.335, -11.738], [-0.149, -3.59, -11.67], [-3.611, -1.546, -11.003], [-4.445, -3.297, -10.75], [-1.401, -12.001, -10.696], [-4.584, -12.066, -10.659], [-6.026, -5.746, -10.629], [-3.176, -5.83, -10.523], [-1.573, -8.845, -10.406], [-4.474, -8.877, -10.403], [-1.62, -3.833, -10.371], [-6.043, -9.944, -10.106], [-3.011, -9.867, -9.833], [-2.989, -11.668, -9.376], [-1.565, -5.566, -9.39], [-4.601, -5.8, -9.295], [-6.062, -11.842, -9.208], [-3.104, -1.303, -9.096], [-1.507, -7.535, -8.91], [-4.606, -7.649, -8.848], [0.0, -1.401, -8.758], [-0.019, -5.478, -8.105], [-4.519, -11.561, -8.054], [-1.539, -11.594, -8.049], [-3.066, -5.512, -8.053], [-4.561, -1.337, -7.526], [-1.47, -1.353, -7.492], [-0.034, -7.471, -7.439], [-3.037, -7.444, -7.412], [-4.55, -3.253, -7.281], [-1.53, -3.264, -7.272], [-0.022, -9.347, -7.163], [-3.036, -9.304, -7.083], [0.004, -4.125, -6.787], [-3.046, -4.136, -6.766], [-4.562, -10.26, -6.751], [-1.533, -10.287, -6.742], [-4.582, -7.079, -6.292], [-3.023, -1.069, -6.35], [-1.519, -7.061, -6.284], [0.017, -0.978, -6.261], [-4.558, -10.775, -5.019], [-3.04, -4.648, -5.032], [-1.522, -10.792, -5.012], [0.0, -4.632, -5.046], [-4.557, -7.505, -4.484], [-3.038, -1.377, -4.484], [-1.519, -7.505, -4.484], [0.0, -1.377, -4.484], [-4.557, -2.371, -4.196], [-3.038, -8.498, -4.196], [-1.519, -2.371, -4.196], [0.0, -8.498, -4.196], [-4.557, -4.28, -3.866], [-3.038, -10.408, -3.866], [-1.519, -4.28, -3.866], [0.0, -10.408, -3.866], [-4.557, -6.171, -3.178], [-3.038, -0.043, -3.178], [-1.519, -6.171, -3.178], [0.0, -0.043, -3.178], [-4.557, -10.242, -2.462], [-3.038, -4.115, -2.462], [-1.519, -10.242, -2.462], [0.0, -4.115, -2.462], [-4.557, -12.133, -1.775], [-3.038, -6.005, -1.775], [-1.519, -12.133, -1.775], [0.0, -6.005, -1.775], [-4.557, -1.787, -1.445], [-3.038, -7.915, -1.445], [-1.519, -1.787, -1.445], [0.0, -7.915, -1.445], [-4.557, -8.908, -1.156], [-3.038, -2.78, -1.156], [-1.519, -8.908, -1.156], [0.0, -2.78, -1.156], [-4.557, -5.652, -0.616], [-3.038, -11.78, -0.616], [-1.519, -5.652, -0.616], [0.0, -11.78, -0.616], [-4.557, -9.376, 0.616], [-3.038, -3.248, 0.616], [-1.519, -9.376, 0.616], [0.0, -3.248, 0.616], [-4.557, -6.119, 1.156], [-3.038, -12.247, 1.156], [-1.519, -6.119, 1.156], [0.0, -12.247, 1.156], [-4.557, -0.985, 1.445], [-3.038, -7.113, 1.445], [-1.519, -0.985, 1.445], [0.0, -7.113, 1.445], [-4.557, -2.894, 1.775], [-3.038, -9.022, 1.775], [-1.519, -2.894, 1.775], [0.0, -9.022, 1.775], [-4.557, -4.785, 2.462], [-3.038, -10.913, 2.462], [-1.519, -4.785, 2.462], [0.0, -10.913, 2.462], [-4.557, -8.857, 3.178], [-3.038, -2.729, 3.178], [-1.519, -8.857, 3.178], [0.0, -2.729, 3.178], [-4.557, -10.747, 3.866], [-3.038, -4.619, 3.866], [-1.519, -10.747, 3.866], [0.0, -4.619, 3.866], [-4.557, -0.401, 4.196], [-3.038, -6.529, 4.196], [-1.519, -0.401, 4.196], [0.0, -6.529, 4.196], [-4.557, -7.522, 4.484], [-3.038, -1.394, 4.484], [-1.519, -7.522, 4.484], [0.0, -1.394, 4.484], [-4.555, -4.229, 5.041], [-3.033, -10.412, 5.079], [-1.516, -4.23, 5.046], [0.0, -10.416, 5.046], [-4.518, -7.951, 6.298], [-3.051, -1.799, 6.267], [-1.547, -7.967, 6.295], [-0.033, -1.73, 6.325], [-6.064, -10.973, 6.755], [-3.022, -10.919, 6.812], [-4.543, -4.724, 6.789], [-1.483, -4.694, 6.803], [-6.06, -5.724, 7.053], [-3.01, -5.656, 7.186], [-4.537, -11.819, 7.301], [-1.509, -11.821, 7.341], [-6.064, -7.585, 7.372], [-4.56, -1.559, 7.428], [-3.047, -7.522, 7.46], [-1.586, -1.484, 7.457], [0.008, -9.532, 7.962], [-1.472, -3.335, 8.109], [-4.519, -3.424, 8.103], [-3.026, -9.571, 8.188], [-3.054, -1.388, 8.837], [-1.542, -7.429, 8.858], [-4.557, -7.581, 8.959], [-5.762, -1.304, 9.068], [-1.504, -9.262, 9.229], [-4.647, -9.523, 9.338], [-2.986, -3.334, 9.466], [-6.042, -3.21, 9.565], [-0.025, -5.089, 9.66], [-3.06, -5.208, 10.016], [-4.283, -0.658, 10.064], [-4.028, -11.056, 10.295], [-4.694, -6.16, 10.348], [-1.461, -6.119, 10.363], [-0.168, -9.615, 10.418], [-1.522, -2.805, 10.68], [-4.471, -3.011, 10.751], [-2.719, -9.078, 11.455], [-3.443, -0.861, 11.759], [-1.362, -1.406, 11.955], [-0.683, -9.0, 12.263], [-3.349, -11.04, 12.33], [-0.105, -6.474, 12.396], [-3.943, -2.986, 12.705], [-3.544, -7.577, 12.969], [-0.583, -11.623, 13.043], [-0.526, -3.555, 13.266], [-2.046, -5.614, 14.214], [-4.915, -9.653, 14.219], [-4.792, -5.398, 14.358], [-5.116, -1.429, 14.444], [-2.077, -1.552, 14.432], [-2.122, -9.584, 14.452], [-0.439, -7.463, 15.487], [-3.55, -11.726, 15.684], [-3.548, -7.557, 15.722], [-3.484, -3.472, 15.805], [-0.437, -3.458, 15.837], [-0.558, -11.662, 15.757], [-5.021, -5.533, 17.162], [-5.084, -9.601, 17.018], [-5.034, -1.437, 17.215], [-1.973, -5.55, 17.086], [-1.963, -9.575, 17.114], [-1.999, -1.439, 17.214], [-0.469, -7.538, 18.454], [-0.459, -11.644, 18.506], [-0.471, -3.5, 18.67], [-3.531, -7.559, 18.561], [-3.514, -11.603, 18.416], [-3.523, -3.498, 18.534], [-2.035, -5.508, 19.907], [-1.956, -9.593, 19.813], [-1.946, -1.476, 19.98], [-5.044, -5.476, 20.022], [-5.066, -9.586, 19.793], [-5.046, -1.467, 19.99]]}, "structure_relaxed_in_r2scan": {"lattice_angstrom": [[-6.077, 0.0, 0.0], [0.0, -12.256, 0.0], [2.815, -4.244, 36.119]], "species": ["Pt", "Zr", "Zr", "Pt", "Pt", "Zr", "Pt", "Pt", "Pt", "Pt", "Pt", "Pt", "Zr", "Pt", "Zr", "Ga", "Zr", "Ga", "O", "O", "O", "O", "O", "Ga", "Ga", "O", "O", "O", "Ga", "Ga", "Ga", "Ga", "O", "O", "O", "O", "O", "O", "O", "O", "Ga", "Ga", "Ga", "Ga", "O", "O", "O", "O", "Ga", "Ga", "Ga", "Ga", "O", "O", "O", "O", "O", "O", "O", "O", "Ga", "Ga", "Ga", "Ga", "O", "O", "O", "O", "Ga", "Ga", "Ga", "Ga", "O", "O", "O", "O", "O", "O", "O", "O", "Ga", "Ga", "Ga", "Ga", "O", "O", "O", "O", "Ga", "Ga", "Ga", "Ga", "O", "O", "O", "O", "O", "O", "O", "O", "Ga", "Ga", "Ga", "Ga", "O", "O", "O", "O", "Ga", "Ga", "Ga", "Ga", "O", "O", "O", "O", "O", "O", "O", "O", "Ga", "Ga", "Ga", "Ga", "O", "O", "O", "O", "Ga", "Ga", "Ga", "Ga", "O", "O", "O", "O", "O", "O", "O", "O", "Ga", "Ga", "Ga", "Ga", "O", "O", "O", "O", "Ga", "Ga", "Ga", "Ga", "O", "O", "O", "O", "O", "O", "O", "O", "Ga", "Ga", "Ga", "Ga", "O", "O", "Ga", "O", "Ga", "Ga", "O", "O", "O", "O", "O", "Ga", "Zr", "Zr", "Pt", "Zr", "Zr", "Pt", "Pt", "Pt", "Pt", "Pt", "Pt", "Pt", "Pt", "Zr", "Pt", "Pt", "Pt", "Zr", "Zr", "Pt", "Pt", "Pt", "Pt", "Pt", "Pt", "Pt", "Pt", "Pt", "Zr", "Zr", "Zr", "Pt", "Pt", "Pt", "Pt", "Pt", "Pt"], "cartesian_positions_angstrom": [[-0.224, -7.307, -14.982], [-3.259, -7.42, -14.832], [-3.356, -3.153, -14.885], [-0.31, -11.326, -14.736], [-0.326, -3.346, -14.9], [-3.333, -11.462, -14.649], [-4.713, -5.253, -13.617], [-1.757, -5.319, -13.599], [-5.26, -1.289, -13.573], [-4.817, -9.336, -13.383], [-1.61, -9.31, -13.315], [-1.964, -1.4, -13.379], [-0.107, -7.051, -12.305], [-3.211, -7.403, -12.057], [-6.131, -11.468, -11.968], [-3.038, -4.297, -11.74], [-0.074, -3.513, -11.766], [-3.741, -1.376, -11.654], [-4.357, -3.145, -10.938], [-1.364, -12.021, -10.636], [-4.509, -12.123, -10.719], [-6.015, -5.821, -10.668], [-3.175, -5.803, -10.548], [-1.585, -8.881, -10.444], [-4.45, -8.917, -10.431], [-1.541, -3.833, -10.473], [-6.022, -9.941, -10.16], [-3.0, -9.918, -9.861], [-2.978, -11.766, -9.4], [-1.542, -5.58, -9.441], [-4.594, -5.846, -9.33], [-6.061, -11.845, -9.194], [-3.018, -1.3, -8.805], [-1.503, -7.544, -8.918], [-4.58, -7.669, -8.841], [0.029, -1.391, -8.728], [-0.004, -5.474, -8.133], [-4.533, -11.509, -8.089], [-1.503, -11.533, -8.047], [-3.048, -5.515, -8.079], [-4.524, -1.326, -7.515], [-1.514, -1.338, -7.517], [-0.026, -7.453, -7.444], [-3.027, -7.436, -7.43], [-4.539, -3.251, -7.212], [-1.523, -3.26, -7.207], [-0.011, -9.308, -7.103], [-3.029, -9.281, -7.044], [0.011, -4.128, -6.79], [-3.035, -4.16, -6.775], [-4.553, -10.252, -6.765], [-1.524, -10.27, -6.742], [-4.571, -7.055, -6.282], [-3.028, -0.981, -6.262], [-1.514, -7.045, -6.277], [0.011, -0.967, -6.248], [-4.558, -10.742, -5.01], [-3.038, -4.649, -5.017], [-1.519, -10.756, -4.995], [0.002, -4.635, -5.032], [-4.557, -7.505, -4.484], [-3.038, -1.377, -4.484], [-1.519, -7.505, -4.484], [0.0, -1.377, -4.484], [-4.557, -2.371, -4.196], [-3.038, -8.498, -4.196], [-1.519, -2.371, -4.196], [0.0, -8.498, -4.196], [-4.557, -4.28, -3.866], [-3.038, -10.408, -3.866], [-1.519, -4.28, -3.866], [0.0, -10.408, -3.866], [-4.557, -6.171, -3.178], [-3.038, -0.043, -3.178], [-1.519, -6.171, -3.178], [0.0, -0.043, -3.178], [-4.557, -10.242, -2.462], [-3.038, -4.115, -2.462], [-1.519, -10.242, -2.462], [0.0, -4.115, -2.462], [-4.557, -12.133, -1.775], [-3.038, -6.005, -1.775], [-1.519, -12.133, -1.775], [0.0, -6.005, -1.775], [-4.557, -1.787, -1.445], [-3.038, -7.915, -1.445], [-1.519, -1.787, -1.445], [0.0, -7.915, -1.445], [-4.557, -8.908, -1.156], [-3.038, -2.78, -1.156], [-1.519, -8.908, -1.156], [0.0, -2.78, -1.156], [-4.557, -5.652, -0.616], [-3.038, -11.78, -0.616], [-1.519, -5.652, -0.616], [0.0, -11.78, -0.616], [-4.557, -9.376, 0.616], [-3.038, -3.248, 0.616], [-1.519, -9.376, 0.616], [0.0, -3.248, 0.616], [-4.557, -6.119, 1.156], [-3.038, -12.247, 1.156], [-1.519, -6.119, 1.156], [0.0, -12.247, 1.156], [-4.557, -0.985, 1.445], [-3.038, -7.113, 1.445], [-1.519, -0.985, 1.445], [0.0, -7.113, 1.445], [-4.557, -2.894, 1.775], [-3.038, -9.022, 1.775], [-1.519, -2.894, 1.775], [0.0, -9.022, 1.775], [-4.557, -4.785, 2.462], [-3.038, -10.913, 2.462], [-1.519, -4.785, 2.462], [0.0, -10.913, 2.462], [-4.557, -8.857, 3.178], [-3.038, -2.729, 3.178], [-1.519, -8.857, 3.178], [0.0, -2.729, 3.178], [-4.557, -10.747, 3.866], [-3.038, -4.619, 3.866], [-1.519, -10.747, 3.866], [0.0, -4.619, 3.866], [-4.557, -0.401, 4.196], [-3.038, -6.529, 4.196], [-1.519, -0.401, 4.196], [0.0, -6.529, 4.196], [-4.557, -7.522, 4.484], [-3.038, -1.394, 4.484], [-1.519, -7.522, 4.484], [0.0, -1.394, 4.484], [-4.557, -4.262, 5.027], [-3.031, -10.43, 5.055], [-1.515, -4.258, 5.027], [-0.002, -10.431, 5.024], [-4.534, -7.988, 6.265], [-3.027, -1.854, 6.245], [-1.536, -7.988, 6.267], [-0.03, -1.804, 6.283], [-6.072, -10.973, 6.756], [-3.02, -10.926, 6.812], [-4.551, -4.768, 6.792], [-1.492, -4.726, 6.798], [-6.072, -5.752, 7.046], [-3.012, -5.703, 7.103], [-4.539, -11.863, 7.193], [-1.512, -11.873, 7.25], [-6.068, -7.626, 7.406], [-4.553, -1.602, 7.388], [-3.046, -7.571, 7.447], [-1.557, -1.512, 7.475], [-0.029, -9.586, 7.985], [-1.475, -3.374, 8.097], [-4.53, -3.463, 8.085], [-2.998, -9.595, 8.161], [-3.088, -1.414, 8.803], [-1.542, -7.439, 8.818], [-4.537, -7.572, 8.853], [-5.819, -1.354, 8.951], [-1.541, -9.24, 9.392], [-4.624, -9.538, 9.276], [-2.987, -3.324, 9.463], [-6.051, -3.259, 9.552], [-0.003, -5.13, 9.756], [-3.07, -5.166, 9.958], [-4.372, -0.735, 10.046], [-4.146, -11.139, 10.196], [-4.655, -6.228, 10.408], [-1.518, -6.139, 10.339], [0.014, -9.309, 10.424], [-1.507, -2.783, 10.668], [-4.493, -2.906, 10.716], [-2.513, -9.339, 11.075], [-3.429, -0.84, 11.712], [-1.291, -1.316, 11.893], [-0.589, -8.994, 12.288], [-3.288, -11.003, 12.144], [-0.371, -6.429, 12.472], [-3.883, -2.818, 12.693], [-3.435, -7.295, 12.997], [-0.552, -11.585, 13.034], [-0.491, -3.412, 13.268], [-2.079, -5.369, 14.324], [-4.872, -9.598, 14.197], [-4.852, -5.348, 14.307], [-5.086, -1.34, 14.463], [-2.061, -1.422, 14.424], [-2.167, -9.512, 14.368], [-0.465, -7.399, 15.452], [-3.552, -11.632, 15.689], [-3.556, -7.454, 15.693], [-3.516, -3.384, 15.771], [-0.471, -3.333, 15.84], [-0.54, -11.564, 15.734], [-5.057, -5.46, 17.122], [-5.098, -9.504, 17.012], [-5.038, -1.379, 17.229], [-1.993, -5.462, 17.112], [-1.977, -9.498, 17.072], [-2.004, -1.376, 17.202], [-0.482, -7.475, 18.428], [-0.47, -11.59, 18.506], [-0.479, -3.418, 18.658], [-3.54, -7.504, 18.493], [-3.527, -11.514, 18.381], [-3.534, -3.425, 18.5], [-2.001, -5.442, 19.868], [-1.962, -9.535, 19.788], [-1.982, -1.379, 19.944], [-5.006, -5.426, 19.929], [-5.107, -9.52, 19.783], [-5.067, -1.387, 19.984]]}}], "notes_on_the_results": {"notes": ["at electron barriers under 0.31 eV the Fermi level is inside r²SCAN's own conduction band, whose electrons may hold the barrier up", "the search could add or remove atoms at the chemical potentials given, as if from a reservoir, and the interface energy includes what that gained; had the two crystals been their only source, with pure elements left over, the same cells would give 2.32 J/m², or less if those elements reacted in turn", "the valence edge is the highest level on the k-mesh, without spin–orbit coupling, so the gap and the hole barrier may be a little over this method's converged values"]}, "run_times": ["structure search with the learned potential PET-MAD (213 atoms): 1,353 s on 16 vCPUs (AMD EPYC).", "r²SCAN relaxation (213 atoms): 566 s on 16 vCPUs (AMD EPYC).", "r²SCAN single point (213 atoms): 694 s on 16 vCPUs (AMD EPYC)."]}